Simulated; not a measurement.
{"material": "Fm-3m NbC(100) on I4/mmm Pt₂Si(112)", "family": "joints between two conductors", "design": {"substrate": "Pt2Si", "film": "NbC", "fit": 1}, "method": "One abrupt interface between two stoichiometric slabs in vacuum, at 0 K, with the film strained to the substrate. Indices are on the axes of each space group's standard setting. Each crystal was relaxed beforehand in r²SCAN+rVV10 in VASP. The learned potential PET-MAD ranked its faces and endings, and with D3 chose the arrangement, and but for magnetic metals and some other magnets set the film's thinning and inner displacements and each slab's far face, which DFT holds as they are. r²SCAN+rVV10 in our DFT code (PAW, 480 eV, dipole correction) relaxed up to 6 Å on each side of the interface, and the same atoms of each slab alone, for up to three pairs of endings. The values are those of the pair with the highest work of separation less the cost of its two cuts, which is the potential's less what the bare slabs gain in DFT.", "check_against_measurements": {"summary": "The works were compared with published values for 30 pairs. The 6 pairs of solid elements, whose values rest on estimated surface energies, were 0.27 J/m² off (root mean square), but the 24 of a metal on a carbide, nitride or boride, mostly measured as liquid drops and then raised by 28% (the median by which the solid metals' calculated surface energies exceed their liquids' measured surface tensions), were 1.3 J/m² too high on average, and their differences hardly beat predicting none (1.15 against 1.26 J/m²). The work functions of 41 faces, nearly all of elements, were 0.31 eV off, and 0.11 eV too low on average. Works between other compounds, and the distance, are unchecked. About a fifth of the library was added after this comparison: most of its magnets, ordered alloys and semimetals, every crystal of over 24 atoms, and those with Pr, Nd or a noble gas.", "properties": {"work of separation": {"bar": "missed, with an error in a change of 1.18 J/m², against a bar of 0.45 and 1.44 for predicting no change", "least_change_taken_as_resolved": "1.45 J/m²"}, "contact potential": {"bar": "missed, with an error in a change of 0.41 eV, against a bar of 0.30 and 0.82 for predicting no change", "least_change_taken_as_resolved": "0.45 eV"}}}, "warnings": ["Nothing tests how far the two crystals would react in time, or whether this interface could be grown. Other faces, endings or oxygen contents can give very different values."], "substrate": {"formula": "Pt2Si", "space_group": "I4/mmm", "lattice_lengths_A": [3.938, 3.938, 5.954], "face": "(112)", "cells_in_the_ending": 1, "outer_planes_before_relaxing": "Pt₂Si, Pt₂Si at 2.0 Å", "on_the_relaxed_bare_face": "each element's outermost atom lies at a depth of 0.0 Å for Si and 0.1 Å for Pt", "bare_work_function_eV": 5.36}, "film": {"formula": "NbC", "space_group": "Fm-3m", "lattice_lengths_A": [4.475, 4.475, 4.475], "face": "(100)", "cells_in_the_ending": 1, "outer_planes_before_relaxing": "NbC, NbC at 2.2 Å", "on_the_relaxed_bare_face": "each element's outermost atom lies at a depth of 0.0 Å for C and 0.2 Å for Nb", "note": "The lattice lengths are the unstrained crystal's, and the bare levels the strained film's.", "bare_work_function_eV": 3.72}, "fit": "9 cells of NbC(100) on 4 of Pt₂Si(112), with [013] along [1-31], in 90.8 Å² and 180 atoms; the film is strained by +3.3% and −2.5% in the plane and +0.1% along its normal", "values": {"work_of_separation_J_per_m2": 1.94, "shortest_distance_across_A": 2.01, "contact_potential_eV": -1.64}, "standard_errors": {}, "definitions": {"work_of_separation_J_per_m2": "The energy to part the interface into two relaxed slabs, with the film still strained.", "shortest_distance_across_A": "The shortest distance between an atom of the substrate and one of the film.", "contact_potential_eV": "The film's work function less the substrate's, on the bare faces that join."}, "search": ["the learned potential PET-MAD, with D3's dispersion, relaxed 32 placings, and has a work of separation of 2.23 J/m² for this one", "Pt₂Si ends, before relaxing and in one cell of its face, in Pt₂Si, Pt₂Si at 2.0 Å", "NbC ends, before relaxing and in one cell of its face, in NbC, NbC at 2.2 Å"], "other_endings": [], "bonding": "shortest distance across 2.01 Å (C–Si, the film's atom first); contacts within 1.17 times their covalent radii and 0.7 Å of both atoms' shortest: C–Si 2.2 per nm² at 2.01–2.12 Å, C–Pt 5.5 per nm² at 2.04–2.42 Å, Nb–Si 2.2 per nm² at 2.74–2.77 Å, Nb–Pt 5.5 per nm² at 2.74–2.82 Å", "structure": {"cell_A": [[4.076, 5.569, 0.0], [-12.229, 5.569, 0.0], [0.0, 0.0, 38.4]], "symbols": "Pt Pt Si Pt Pt Si Pt Pt Si Pt Pt Si Pt Pt Si Pt Pt Si Pt Pt Si Pt Pt Si Pt Pt Si Pt Pt Si Pt Pt Si Pt Pt Si Pt Pt Si Pt Pt Si Pt Pt Si Pt Pt Si Pt Pt Si Pt Pt Si Pt Pt Si Pt Pt Si Pt Pt Si Pt Pt Si Pt Pt Si Pt Pt Si Nb C Nb C Nb C Nb C Nb C Nb C Nb C Nb C Nb C Nb C Nb C Nb C Nb C Nb C Nb C Nb C Nb C Nb C Nb C Nb C Nb C Nb C Nb C Nb C Nb C Nb C Nb C Nb C Nb C Nb C Nb C Nb C Nb C Nb C Nb C Nb C Nb C Nb C Nb C Nb C Nb C Nb C Nb C Nb C Nb C Nb C Nb C Nb C Nb C Nb C Nb C Nb C Nb C Nb C", "substrate_atoms": 72, "positions_from_the_learned_potential_A": [[-7.78, 7.0, 7.45], [-7.78, 9.71, 7.46], [-5.74, 8.36, 7.34], [-5.75, 9.75, 9.41], [-5.75, 6.96, 9.41], [-7.79, 5.57, 9.34], [-7.82, 6.96, 11.4], [-7.82, 9.75, 11.4], [-5.78, 8.35, 11.4], [-5.79, 9.78, 13.39], [-5.79, 6.95, 13.34], [-7.84, 5.57, 13.41], [-7.84, 7.02, 15.27], [-7.9, 9.77, 15.46], [-5.82, 8.32, 15.3], [-5.8, 9.69, 17.19], [-5.94, 6.84, 17.23], [-7.93, 5.41, 17.82], [-3.7, 7.0, 7.45], [-7.78, 4.14, 7.46], [-5.74, 2.79, 7.34], [-5.75, 4.19, 9.41], [-1.67, 6.96, 9.41], [-3.71, 5.57, 9.34], [-3.74, 6.96, 11.4], [-7.82, 4.18, 11.4], [-5.78, 2.79, 11.4], [-5.78, 4.17, 13.43], [-1.71, 6.97, 13.41], [-3.74, 5.55, 13.4], [-3.74, 7.02, 15.33], [-7.77, 4.22, 15.42], [-5.81, 2.8, 15.54], [-5.81, 4.14, 17.58], [-1.59, 6.98, 17.75], [-3.82, 5.75, 17.27], [0.38, 1.43, 7.45], [0.38, 4.14, 7.46], [-9.82, 8.36, 7.34], [2.4, 4.19, 9.41], [-9.82, 6.96, 9.41], [-11.87, 5.57, 9.34], [0.33, 1.39, 11.4], [0.33, 4.18, 11.4], [-9.86, 8.35, 11.4], [2.38, 4.19, 13.4], [-9.94, 7.0, 13.46], [-11.94, 5.59, 13.46], [0.17, 1.36, 15.49], [0.24, 4.09, 15.31], [-9.89, 8.5, 15.52], [1.2, 3.5, 17.87], [-9.8, 6.77, 17.12], [-11.78, 5.59, 17.71], [0.38, 7.0, 7.45], [-3.7, 4.14, 7.46], [-1.66, 2.79, 7.34], [-1.67, 4.19, 9.41], [-1.67, 1.39, 9.41], [0.36, 5.57, 9.34], [0.33, 6.96, 11.4], [-3.74, 4.18, 11.4], [-1.71, 2.79, 11.4], [-1.74, 4.17, 13.41], [-1.75, 1.41, 13.43], [0.31, 5.57, 13.39], [0.29, 6.96, 15.43], [-3.78, 4.17, 15.43], [-1.78, 2.78, 15.63], [-2.24, 4.01, 17.75], [-1.75, 1.17, 17.61], [0.18, 5.47, 17.21], [-1.95, 3.98, 30.85], [-0.14, 5.22, 31.06], [-0.14, 5.22, 28.73], [-1.95, 3.98, 28.79], [-1.95, 3.98, 26.53], [-0.14, 5.22, 26.53], [-0.13, 5.21, 24.28], [-1.95, 3.98, 24.27], [-1.95, 3.98, 22.05], [-0.15, 5.23, 22.04], [-0.16, 5.25, 19.91], [-1.94, 3.96, 19.83], [-5.12, 4.6, 30.85], [-3.31, 5.84, 31.06], [-3.31, 5.84, 28.73], [-5.12, 4.6, 28.79], [-5.12, 4.6, 26.53], [-3.31, 5.84, 26.53], [-3.31, 5.83, 24.29], [-5.12, 4.6, 24.28], [-5.12, 4.61, 22.06], [-3.31, 5.83, 22.07], [-3.34, 5.86, 19.96], [-5.13, 4.59, 19.72], [-8.29, 5.22, 30.85], [-6.48, 6.46, 31.06], [-6.48, 6.46, 28.73], [-8.29, 5.22, 28.79], [-8.29, 5.22, 26.53], [-6.48, 6.46, 26.53], [-6.49, 6.48, 24.28], [-8.29, 5.22, 24.29], [-8.3, 5.22, 22.05], [-6.49, 6.44, 22.08], [-6.44, 6.49, 19.96], [-8.26, 5.24, 19.77], [-11.46, 5.84, 30.85], [-9.65, 7.08, 31.06], [-9.65, 7.08, 28.73], [-11.46, 5.84, 28.79], [-11.46, 5.84, 26.53], [-9.65, 7.07, 26.53], [-9.63, 7.05, 24.26], [-11.46, 5.83, 24.29], [-11.44, 5.82, 22.04], [-9.65, 7.07, 22.04], [-9.58, 7.06, 19.89], [-11.46, 5.82, 19.71], [1.68, 6.46, 30.85], [-0.59, 2.13, 31.06], [-0.59, 2.12, 28.73], [1.67, 6.46, 28.79], [1.67, 6.46, 26.53], [-0.59, 2.12, 26.53], [-0.6, 2.14, 24.25], [1.68, 6.45, 24.25], [1.67, 6.46, 22.03], [-0.59, 2.12, 22.03], [-0.55, 2.09, 19.92], [1.68, 6.46, 19.7], [-1.5, 7.08, 30.85], [-3.76, 2.74, 31.06], [-3.76, 2.74, 28.73], [-1.5, 7.08, 28.79], [-1.5, 7.07, 26.53], [-3.76, 2.74, 26.53], [-3.74, 2.74, 24.26], [-1.49, 7.08, 24.28], [-1.52, 7.08, 22.11], [-3.77, 2.74, 22.0], [-3.82, 2.78, 19.88], [-1.51, 7.06, 19.85], [-4.67, 7.7, 30.85], [-6.93, 3.36, 31.06], [-6.93, 3.36, 28.73], [-4.67, 7.69, 28.79], [-4.67, 7.69, 26.53], [-6.93, 3.36, 26.53], [-6.95, 3.38, 24.27], [-4.66, 7.68, 24.34], [-4.68, 7.7, 22.13], [-6.93, 3.37, 22.05], [-7.0, 3.35, 19.95], [-4.67, 7.71, 19.85], [-7.84, 8.31, 30.85], [-6.02, 9.55, 31.06], [-6.03, 9.55, 28.73], [-7.84, 8.31, 28.79], [-7.84, 8.31, 26.53], [-6.03, 9.55, 26.53], [-6.02, 9.54, 24.27], [-7.86, 8.33, 24.32], [-7.83, 8.3, 22.09], [-6.03, 9.56, 22.04], [-6.05, 9.48, 19.89], [-7.85, 8.31, 19.83], [1.22, 3.36, 30.85], [3.03, 4.6, 31.06], [3.03, 4.6, 28.73], [1.22, 3.36, 28.79], [1.22, 3.36, 26.53], [3.03, 4.6, 26.53], [3.02, 4.62, 24.29], [1.23, 3.34, 24.29], [1.23, 3.35, 22.06], [3.04, 4.61, 22.03], [3.07, 4.61, 19.89], [1.24, 3.35, 19.9]], "relaxed_positions_A": [[-7.78, 7.0, 7.45], [-7.78, 9.71, 7.46], [-5.74, 8.36, 7.34], [-5.75, 9.75, 9.41], [-5.75, 6.96, 9.41], [-7.79, 5.57, 9.34], [-7.82, 6.96, 11.4], [-7.82, 9.75, 11.4], [-5.78, 8.35, 11.4], [-5.78, 9.77, 13.39], [-5.78, 6.94, 13.35], [-7.84, 5.56, 13.4], [-7.85, 7.01, 15.27], [-7.92, 9.77, 15.44], [-5.83, 8.33, 15.3], [-5.81, 9.66, 17.21], [-5.95, 6.81, 17.22], [-7.9, 5.35, 17.81], [-3.7, 7.0, 7.45], [-7.78, 4.14, 7.46], [-5.74, 2.79, 7.34], [-5.75, 4.19, 9.41], [-1.67, 6.96, 9.41], [-3.71, 5.57, 9.34], [-3.74, 6.96, 11.4], [-7.82, 4.18, 11.4], [-5.78, 2.79, 11.4], [-5.78, 4.17, 13.43], [-1.71, 6.97, 13.41], [-3.74, 5.55, 13.41], [-3.74, 7.01, 15.36], [-7.78, 4.21, 15.42], [-5.81, 2.77, 15.56], [-5.77, 4.1, 17.56], [-1.54, 6.93, 17.75], [-3.84, 5.71, 17.31], [0.38, 1.43, 7.45], [0.38, 4.14, 7.46], [-9.82, 8.36, 7.34], [2.4, 4.19, 9.41], [-9.82, 6.96, 9.41], [-11.87, 5.57, 9.34], [0.33, 1.39, 11.4], [0.33, 4.18, 11.4], [-9.86, 8.35, 11.4], [2.37, 4.19, 13.4], [-9.93, 6.99, 13.44], [-11.92, 5.58, 13.45], [0.23, 1.37, 15.47], [0.22, 4.11, 15.33], [-9.91, 8.47, 15.52], [1.2, 3.49, 17.87], [-9.76, 6.75, 17.16], [-11.76, 5.57, 17.71], [0.38, 7.0, 7.45], [-3.7, 4.14, 7.46], [-1.66, 2.79, 7.34], [-1.67, 4.19, 9.41], [-1.67, 1.39, 9.41], [0.36, 5.57, 9.34], [0.33, 6.96, 11.4], [-3.74, 4.18, 11.4], [-1.71, 2.79, 11.4], [-1.73, 4.17, 13.41], [-1.74, 1.41, 13.44], [0.32, 5.57, 13.39], [0.28, 6.96, 15.41], [-3.75, 4.17, 15.44], [-1.77, 2.76, 15.62], [-2.1, 4.07, 17.76], [-1.69, 1.23, 17.57], [0.31, 5.52, 17.23], [-1.92, 3.96, 30.88], [-0.1, 5.2, 31.1], [-0.1, 5.2, 28.76], [-1.92, 3.96, 28.82], [-1.92, 3.96, 26.57], [-0.11, 5.2, 26.57], [-0.11, 5.2, 24.32], [-1.92, 3.95, 24.34], [-1.9, 3.96, 22.11], [-0.1, 5.2, 22.09], [-0.13, 5.21, 19.95], [-1.91, 3.95, 19.85], [-5.09, 4.58, 30.88], [-3.27, 5.82, 31.1], [-3.27, 5.82, 28.76], [-5.09, 4.58, 28.82], [-5.09, 4.58, 26.57], [-3.28, 5.82, 26.57], [-3.28, 5.82, 24.32], [-5.09, 4.58, 24.35], [-5.05, 4.57, 22.13], [-3.28, 5.81, 22.12], [-3.29, 5.85, 19.99], [-5.09, 4.56, 19.83], [-8.26, 5.2, 30.88], [-6.44, 6.43, 31.1], [-6.45, 6.43, 28.76], [-8.26, 5.2, 28.82], [-8.26, 5.2, 26.57], [-6.45, 6.43, 26.57], [-6.44, 6.43, 24.32], [-8.26, 5.19, 24.34], [-8.27, 5.22, 22.11], [-6.44, 6.43, 22.11], [-6.39, 6.42, 19.98], [-8.22, 5.2, 19.79], [-11.43, 5.82, 30.88], [-9.62, 7.05, 31.1], [-9.62, 7.05, 28.76], [-11.43, 5.82, 28.82], [-11.43, 5.82, 26.57], [-9.62, 7.05, 26.57], [-9.61, 7.05, 24.31], [-11.43, 5.81, 24.33], [-11.43, 5.81, 22.08], [-9.61, 7.05, 22.07], [-9.57, 7.05, 19.93], [-11.43, 5.81, 19.79], [1.71, 6.44, 30.88], [-0.56, 2.1, 31.1], [-0.56, 2.1, 28.76], [1.71, 6.43, 28.82], [1.71, 6.43, 26.57], [-0.56, 2.1, 26.57], [-0.54, 2.09, 24.3], [1.71, 6.44, 24.33], [1.67, 6.44, 22.1], [-0.57, 2.1, 22.07], [-0.55, 2.1, 19.97], [1.71, 6.44, 19.75], [-1.46, 7.05, 30.88], [-3.73, 2.72, 31.1], [-3.73, 2.72, 28.76], [-1.46, 7.05, 28.82], [-1.46, 7.05, 26.57], [-3.73, 2.72, 26.57], [-3.73, 2.73, 24.32], [-1.46, 7.05, 24.34], [-1.47, 7.04, 22.13], [-3.73, 2.72, 22.03], [-3.76, 2.74, 19.9], [-1.48, 7.05, 19.86], [-4.63, 7.67, 30.88], [-6.9, 3.34, 31.1], [-6.9, 3.34, 28.76], [-4.63, 7.67, 28.82], [-4.64, 7.67, 26.57], [-6.9, 3.34, 26.57], [-6.9, 3.33, 24.32], [-4.64, 7.67, 24.37], [-4.65, 7.67, 22.16], [-6.9, 3.35, 22.1], [-6.94, 3.33, 20.0], [-4.63, 7.68, 19.89], [-7.8, 8.29, 30.88], [-5.99, 9.53, 31.1], [-5.99, 9.53, 28.76], [-7.8, 8.29, 28.82], [-7.81, 8.29, 26.57], [-5.99, 9.53, 26.57], [-6.01, 9.54, 24.32], [-7.81, 8.29, 24.36], [-7.81, 8.29, 22.13], [-5.99, 9.52, 22.08], [-6.0, 9.44, 19.94], [-7.8, 8.29, 19.87], [1.26, 3.34, 30.88], [3.07, 4.58, 31.1], [3.07, 4.58, 28.76], [1.25, 3.34, 28.82], [1.25, 3.34, 26.57], [3.06, 4.58, 26.57], [3.06, 4.58, 24.31], [1.26, 3.34, 24.34], [1.28, 3.32, 22.12], [3.07, 4.59, 22.06], [3.07, 4.59, 19.92], [1.27, 3.32, 19.9]], "largest_force_eV_per_A": 0.076}, "run_times": ["structure search with the learned potential PET-MAD and D3 (180 atoms): 317 s on 16 vCPUs (AMD EPYC).", "r²SCAN+rVV10 relaxation of a slab in our DFT code, 3 runs (72 to 180 atoms): 106 to 1,142 s each on 16 vCPUs (AMD EPYC, Intel Xeon).", "r²SCAN+rVV10 single point of a slab in our DFT code (180 atoms): 320 s on 60 vCPUs (Intel Xeon).", "r²SCAN+rVV10 single point of a slab in our DFT code, 2 runs (72 to 108 atoms): 71 to 135 s each on 16 vCPUs (AMD EPYC)."]}